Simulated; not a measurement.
{"formula": "B2CS", "space_group": "I-42d", "property": "point defect", "of": {"defect": "B vacancy"}, "method": {"name": "r²SCAN supercell at one k-point, searched from several starting structures in PBEsol, corrected for its size, and set against HSE06's band edges", "program": "VASP 6.6.1, with our DFT code for the band edges and the permittivity, and pydefect 0.10.1 for the correction"}, "notes": ["Charges from +3 to −3 were calculated, in a supercell of 96 atoms whose images lie 9.7 Å apart. There, at one mean-value k-point, away from Γ, VASP relaxed 40 defect structures with PBEsol, and then, with r²SCAN, the best at each charge that the defect held. A relaxation stops, often at its first step in the second functional, once it is predicted to gain under 4 meV more in the first or 8 meV in the second, and that gain is counted. One that runs out of steps may have up to 50 meV left. The size correction (after Kumagai and Oba) uses a static permittivity of 8.2 to 9.3 by axis.", "At a charge of −1 or above, the vacancy's holes can bond the anions around it in many ways. So further starting structures brought those anions together, or moved one towards the empty site. The most promising new structures, if any, were also relaxed in r²SCAN, and count where it finds them clearly lower. A still lower one isn't ruled out.", "The remaining notes are on the crystal's structure and ground state.", "The gap in r²SCAN is typically 20 to 30% too narrow, by our tests."], "caution": "Some of these results are doubtful; see the notes after them.", "values": {"host_band_gap_eV": 2.22, "stable_charges": [1, 0, -1], "transition_levels": [{"charges": "+1/0", "above_valence_band_eV": 0.12, "below_conduction_band_eV": 2.1}, {"charges": "0/-1", "above_valence_band_eV": 0.66, "below_conduction_band_eV": 1.56}], "formation_energy_with_fermi_level_at_valence_band_top_eV": {"+3": 3.57, "+2": 3.52, "+1": 3.11, "0": 3.24, "-1": 3.9, "-2": 6.16, "-3": 9.15}, "formation_energy_with_fermi_level_in_mid_gap_eV": 2.79, "growth_for_these_energies": {"favours_the_defect": "most", "chemical_potentials_from_elements_at_0_K_eV": {"B": -0.24}, "in_equilibrium_with": ["the phases into which the crystal would decompose, in its place", "solid BS from our own calculations", "solid B₆S from our own calculations"]}, "unpaired_electrons": {"+1": 0, "0": 1, "-1": 2}, "capture_of_a_carrier": {"charge_before": 0, "captures": "electron", "zero_phonon_line_eV": 1.56, "relaxation_energy_eV": 0.12, "mean_phonon_energy_meV": null, "huang_rhys_factor": null, "classical_barrier_to_nonradiative_capture_eV": null, "emission_peak_if_radiative_eV": 1.44, "emission_width_at_300_K_eV": 0.19}}, "structure": {"cell": {"a": 4.149, "c": 8.201}, "sites": [["B", "8d", 0.1853, 0.25, 0.125], ["C", "4a", 0, 0, 0], ["S", "4b", 0, 0, 0.5]], "relaxed_in": "r²SCAN", "starting_structure": "a calculated one from the Alexandria database"}, "ground_state": {"method": "r²SCAN", "program": "our DFT code", "energy_above_hull_meV_per_atom": 75, "magnetic_order": "none"}, "notes_on_the_results": {"notes": ["Aligned by the mean electrostatic potential, HSE06's valence-band top lies 0.47 eV below r²SCAN's, and its conduction-band bottom 0.12 eV above r²SCAN's, whose gap is 1.63 eV with the supercell's settings. Unless it is said below, a deep level stays put while those edges move, so its depth changes by that edge's shift.", "At a charge of −1, with two unpaired electrons and 54% of the atoms' spin on two C, its 2 nearest C (at first 1.65 Å away) move about 0.3 Å outwards, and its 2 nearest S (at first 1.96 Å away) move about 0.05 Å inwards. At a charge of 0, with one unpaired electron and 47% of the atoms' spin on one C, its 2 nearest C (at first 1.65 Å away) move about 0.3 Å outwards, and its 2 nearest S (at first 1.96 Å away) move about 0.05 Å inwards. At a charge of +1, its 2 nearest C (at first 1.65 Å away) move about 0.35 Å outwards, and its 2 nearest S (at first 1.96 Å away) move about 0.05 Å inwards.", "At a charge of +3 it or the atoms near it can rearrange, but the best such structure that was found misses being stable by 0.46 eV where it comes nearest: one S atom nearby moves 1.7 Å, into the empty site, and then has 2 C at 1.82 Å and 1 S at 2.07 Å.", "These energies put the crystal 75 meV per atom above its competing phases of other formulas, so it is taken as level with them, which narrows the chemical potentials' range or fixes them.", "At a charge of 0 the defect can capture an electron from the conduction-band bottom, which frees 1.56 eV. The atoms then move, by 0.3 amu^½ Å in mass-weighted distance, and give 0.12 eV to phonons, so the emission peaks at 1.44 eV. Of that relaxation, 0.04 eV is the correction for the cell's size, mostly for the ions' polarisation beyond it. The motion and its forces are only those within the cell. They relax too little within the cell for the phonons' energy to be told from noise, but by a classical estimate the band is 0.19 eV wide at half its height at 300 K. As it came, that energy is 93 meV, for a Huang–Rhys factor of 1.3, which is only for information. The two states' parabolas cross 4.3 eV up, which is the classical barrier to capture without light. Any error in HSE06's gap passes into these energies. With so little relaxation the barrier can't be told from noise either. In our tests in GaN, this method's emission peaks were 0.15 to 0.9 eV too low.", "No growth is in equilibrium with so unstable a crystal. Its own atoms' chemical potentials are on average 0.07 eV higher than those that are used, and one element's may be many times that, which would shift the formation energies, but not the levels.", "At a charge of +2 and −3, where it isn't stable, the last carriers may be the band's own, which only so small a cell holds near the defect. The size correction reaches 2.3 eV, so the energy at a charge of +3 and −3 is less sure. The level (+1/0) lies inside r²SCAN's own valence band, and would leave the gap if it moved with that edge to HSE06's. Each charge's spin was chosen at a k-point that splits degenerate levels, and in PBEsol unless another came close there, so a higher one may be the true one. Only the nearest neighbours are listed, so longer bonds may be left out."], "on_the_method": {"known_error": "This sort of defect wasn't checked systematically, but donors' levels deeper than 0.1 eV were 0.4 eV from measured ones on average, and anion vacancies' 0.6 eV; formation energies were 0.5 eV off for Schottky and Frenkel pairs, nearly all in halides, and a like calculation of neutral oxygen vacancies was 0.8 eV off."}}, "run_times": {"this_property": ["Our DFT code, r²SCAN single point (8 atoms, 128 k-points): 4 s on 4 vCPUs (Intel Xeon).", "Our DFT code, HSE06 single point with band energies (8 atoms, 147 k-points, bands at 1 k-point): 2.6 min on 16 vCPUs (Intel Xeon).", "Our DFT code, r²SCAN single point with band energies (8 atoms, 245 k-points, bands at 4 k-points): 5 s on 4 vCPUs (Intel Xeon).", "Our DFT code, r²SCAN DFPT Γ-point phonons, permittivity and Born charges with their ground state (8 atoms, 200 k-points, 11×11×11 k-mesh for the density and further k-points of its own for the field's response): 18 s on 16 vCPUs (AMD EPYC).", "pydefect, finite-size charge corrections, 48 runs: 2 to 3 s each on 4 vCPUs, summing to 1.9 min.", "Its runs, timed or not, include those on the perfect crystal, and any on an element, but not those behind its hull of competing phases."]}}